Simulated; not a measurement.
{"formula": "CuS2", "space_group": "Pa-3", "property": "plasma frequency and Fermi velocity", "method": {"name": "r²SCAN", "program": "The DFT code and BoltzTraP2 26.3.1", "known_error": "In our tests on 28 metals, its plasma frequencies missed the measured ones by 13% in the median and were mostly too high, most of all in the magnets Fe and FeSn, at 1.7 and 2.6 times the measured."}, "notes": ["BoltzTraP2 interpolated the bands from 170 irreducible k-points. The sums over the Fermi surface are at 300 K, without spin–orbit coupling. The plasma frequency is Drude's, unscreened. All electrons are taken to have one mean free path λ, which isn't calculated. Correlations that make electrons heavier are left out.", "The remaining notes are on the crystal's structure and ground state.", "The measured crystal that matches it was made under high pressure, and may be only metastable at normal pressure."], "structure": {"cell": {"a": 5.785}, "sites": [["Cu", "4a", 0, 0, 0], ["S", "8c", 0.3991, 0.3991, 0.3991]], "relaxed_in": "r²SCAN", "starting_structure": "a measured one from the Crystallography Open Database"}, "values": {"plasma_frequency_eV": 4.38, "rms_fermi_velocity_1e5_m_per_s": 4.94, "resistivity_times_mean_free_path_1e-16_ohm_m2": 12.9}, "ground_state": {"method": "r²SCAN", "program": "dft", "energy_above_hull_meV_per_atom": 10, "magnetic_order": "none"}, "run_times": {"this_property": ["r²SCAN single point with band energies, 2 runs (12 atoms, 250 k-points): 10 s (bands at 35 k-points) and 12 s (bands at 69 k-points) on 4 vCPUs (AMD EPYC).", "r²SCAN single point with band energies, 3 runs (12 atoms, 250 k-points): from 10 s (bands at 170 k-points) to 14 s (bands at 320 k-points) on 16 vCPUs (AMD EPYC), summing to 38 s.", "BoltzTraP2, band interpolation and Boltzmann transport, 3 runs (12 atoms, 5 bands): from 6 s (35 irreducible k-points) to 7 s (69 irreducible k-points) on 4 vCPUs (AMD EPYC), summing to 19 s.", "Together these used 13 vCPU-minutes."]}}